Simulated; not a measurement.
{"formula": "K2BH4", "space_group": "P2_1/m", "property": "relaxed structure and formation energy", "method": {"name": "r²SCAN+rVV10", "program": "dft", "known_error": "On layered crystals in our tests, it missed measured formation enthalpies by 0.08 eV per atom and volumes by 1.9% on average. Its competing phases and elements may have used any of our builds. Put on one zero, their energies agreed within 0.13 meV per atom in nine of ten, but about one magnetic run in fifty ended in another state."}, "notes": ["A learned potential took the relaxation's first steps, and DFT finished it. No distortion of lower symmetry was looked for, except any that an order of spins or orbitals brings, so the crystal may be unstable against one.", "The hull is built from a list of measured and predicted phases of these elements, in the same method. Most of those were relaxed by a learned potential and then loosely by DFT, which in a few left the potential's cell as it was.", "The states at the Fermi level are averaged over about 0.1 eV.", "The formation energy leaves out zero-point energy, which matters with so much hydrogen.", "A label such as K1 counts that element's sites, in the structure's order.", "The formation energy is relative to bcc K, α-rhombohedral B and H₂ molecules.", "Our list of phases has no other structure of this formula, so none was compared."], "structure": {"cell": {"a": 7.729, "b": 4.619, "c": 8.458, "beta": 107.34}, "sites": [["K", "2e", 0.0057, 0.25, 0.2503], ["K", "2e", 0.4891, 0.25, 0.7422], ["B", "2e", 0.7554, 0.25, 0.5048], ["H", "2e", 0.7062, 0.25, 0.3528], ["H", "2e", 0.9215, 0.25, 0.5557], ["H", "4f", 0.304, 0.5334, 0.446]], "relaxed_in": "r²SCAN+rVV10", "before_relaxation": {"source": "a calculated one from the Alexandria database", "space_group": "P2_1/m", "cell": {"a": 7.865, "b": 4.678, "c": 8.445, "beta": 108.47}, "sites": [["K", "2e", 0.0004, 0.25, 0.2457], ["K", "2e", 0.4955, 0.25, 0.7481], ["B", "2e", 0.7551, 0.25, 0.5055], ["H", "2e", 0.7025, 0.25, 0.3515], ["H", "2e", 0.9201, 0.25, 0.5565], ["H", "4f", 0.3021, 0.5351, 0.4443]]}}, "values": {"formation_energy_eV_per_atom": -0.363, "energy_above_hull_meV_per_atom": 33, "cohesive_energy_eV_per_atom": 2.86, "band_gap_eV": 0.0, "states_at_fermi_level_per_eV_per_atom": 0.12, "unenhanced_sommerfeld_coefficient_mJ_per_K2_per_mol_of_atoms": 0.29, "density_g_per_cm3": 1.07, "volume_Å3_per_atom": 20.59, "magnetic_order": "none", "dimensions_of_bonding": 2, "is_polar": false, "nearest_neighbours_Å": {"B–H": 1.22, "K–H": 2.7}, "neighbours": {"K1": "6 H at 2.70 to 2.85 Å", "K2": "6 H (2 at 2.75, 2 at 2.76 and 2 at 2.81 Å)", "B": "4 H (2 at 1.22 and 2 at 1.23 Å)", "H1": "1 B at 1.23 Å and 3 K (1 at 2.70 and 2 at 2.75 Å)", "H2": "1 B at 1.23 Å and 3 K (2 at 2.79 and 1 at 2.85 Å)", "H3": "1 B at 1.22 Å and 3 K (1 at 2.74, 1 at 2.76 and 1 at 2.81 Å)"}, "lowest_mixture_of_other_formulas": [{"formula": "KBH4", "space_group": "P4_2/nmc", "share_of_atoms": 0.571, "formation_energy_eV_per_atom": -0.461, "structure_is_from": "the Materials Project"}, {"formula": "KH", "space_group": "Fm-3m", "share_of_atoms": 0.349, "formation_energy_eV_per_atom": -0.309, "structure_is_from": "the Materials Project"}, {"formula": "KB3H", "space_group": "I4/mmm", "share_of_atoms": 0.079, "formation_energy_eV_per_atom": -0.303, "structure_is_from": "our own calculations"}], "energy_above_that_mixture_meV_per_atom": 33}, "notes_on_the_results": {"notes": ["The strongest bonds, judged by their lengths, form layers, and the shortest contact between those is K–K at 4.80 Å.", "No moments survive from a start with parallel spins.", "Its electrons could fill whole bands, but these overlap the next by at least 1.43 eV."]}, "run_times": {"relaxation_and_ground_state": ["The learned potential PET-MAD, first guess at the structure, which DFT may not use (14 atoms): 17 s on 4 vCPUs (AMD EPYC).", "r²SCAN+rVV10 single point (14 atoms, 36 k-points, spin-polarised): 18 s on 4 vCPUs (Intel Xeon).", "r²SCAN+rVV10 single point, 2 runs (14 atoms, 120 k-points, light settings): 6 s and 8 s (spin-polarised) on 16 vCPUs (Intel Xeon).", "r²SCAN+rVV10 relaxation, 3 runs (14 atoms): from 9 s (144 k-points, 6 steps) to 33 s (140 k-points, 5 steps) on 16 vCPUs (Intel Xeon), summing to 54 s.", "r²SCAN+rVV10 single point with band energies (14 atoms, 168 k-points, bands at 251 k-points): 14 s on 16 vCPUs (Intel Xeon).", "Together these used 24 vCPU-minutes."]}}